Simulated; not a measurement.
{"formula": "Bi2ZnTiO6", "space_group": "P4mm", "property": "band gap under pressure", "method": {"name": "r²SCAN, from cells of slightly less and more volume with the shape and atoms relaxed, at 0 K", "program": "dft", "known_error": "In our tests of r²SCAN on nine mostly stiff crystals without moments, the gap's dE/d ln V was on average 1.0 eV from the measured one and its dE/dP 7 meV per GPa, though a soft crystal's error per GPa can be many times that."}, "notes": ["The slopes leave out spin–orbit coupling, which can change them.", "The remaining notes are on the crystal's structure and ground state.", "The gap in r²SCAN is typically 20 to 30% too narrow, by our tests.", "With spin–orbit coupling a gap in r²SCAN is usually too narrow, so it needn't be nearer the real one than the gap without."], "caution": "Some of these results are doubtful; see the notes after them.", "values": {"gap_slope_with_pressure_meV_per_GPa": 10.1, "gap_slope_with_log_volume_eV": -0.92, "least_direct_gap_slope_with_log_volume_eV": -0.5, "hydrostatic_bulk_modulus_GPa": 91.6}, "structure": {"cell": {"a": 5.257, "c": 4.869}, "sites": [["Bi", "2c", 0.5, 0, 0], ["Zn", "1a", 0, 0, 0.4471], ["Ti", "1b", 0.5, 0.5, 0.4179], ["O", "1a", 0, 0, 0.8335], ["O", "1b", 0.5, 0.5, 0.7812], ["O", "4d", 0.257, 0.257, 0.2765]], "relaxed_in": "r²SCAN", "starting_structure": "a calculated one from the Alexandria database"}, "ground_state": {"method": "r²SCAN", "program": "dft", "energy_above_hull_meV_per_atom": 60, "band_gap_eV": 1.93, "band_gap_with_spin_orbit_eV": 1.64, "magnetic_order": "none"}, "notes_on_the_results": {"notes": ["With 2% less and more volume (steps of 0.02 in ln V), and the shape and atoms relaxed, the pressure changes by +1.92 and −1.75 GPa, which is a bulk modulus of 91.6 GPa. Each 1% of volume changes a by 0.20% and c by 0.61%.", "The r²SCAN gap changes by +19 meV when squeezed and by −18 meV when stretched, so dE/d ln V is −0.92 eV and dE/dP is 10.1 meV per GPa.", "The least direct gap changes by +9 meV when squeezed and by −11 meV when stretched, so its dE/d ln V is −0.50 eV and its dE/dP is 5.4 meV per GPa.", "A small strain leads to a lower energy, so the structure may be unstable, and these results are for it with its symmetry kept.", "A slope of under 1 eV in the volume is within the method's error, so even its sign is unsure.", "The remaining notes are on the crystal's structure and ground state.", "Another structure of this formula, one from the Materials Project in space group Cm, lies 25 meV per atom below the crystal."]}, "run_times": {"this_property": ["r²SCAN relaxation in a fixed cell, 7 runs (10 atoms, 288 k-points): from 20 s (2 steps) to 64 s (5 steps) on 4 vCPUs (Intel Xeon), summing to 4.0 min.", "r²SCAN single point with band energies, 3 runs (10 atoms, 72 k-points, bands at 24 k-points): 11 s each on 4 vCPUs (Intel Xeon), summing to 33 s.", "Together these used 18 vCPU-minutes."]}}